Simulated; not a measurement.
{"material": "Pm-3m SrHg(100) on P2₁3 CoSi(100)", "family": "joints between two conductors", "design": {"substrate": "CoSi", "film": "SrHg", "fit": 1}, "method": "One abrupt interface between two stoichiometric slabs in vacuum, at 0 K, with the film strained to the substrate. Indices are on the axes of each space group's standard setting. Each crystal was relaxed beforehand in r²SCAN+rVV10 in VASP. The learned potential PET-MAD ranked its faces and endings, and with D3 chose the arrangement, and but for magnetic metals and some other magnets set the film's thinning and inner displacements and each slab's far face, which DFT holds as they are. r²SCAN+rVV10 in our DFT code (PAW, 480 eV, dipole correction) relaxed up to 6 Å on each side of the interface, and the same atoms of each slab alone, for up to three pairs of endings. The values are those of the pair with the highest work of separation less the cost of its two cuts, which is the potential's less what the bare slabs gain in DFT.", "check_against_measurements": {"summary": "The works were compared with published values for 30 pairs. The 6 pairs of solid elements, whose values rest on estimated surface energies, were 0.27 J/m² off (root mean square), but the 24 of a metal on a carbide, nitride or boride, mostly measured as liquid drops and then raised by 28% (the median by which the solid metals' calculated surface energies exceed their liquids' measured surface tensions), were 1.3 J/m² too high on average, and their differences hardly beat predicting none (1.15 against 1.26 J/m²). The work functions of 41 faces, nearly all of elements, were 0.31 eV off, and 0.11 eV too low on average. Works between other compounds, and the distance, are unchecked. About a fifth of the library was added after this comparison: most of its magnets, ordered alloys and semimetals, every crystal of over 24 atoms, and those with Pr, Nd or a noble gas.", "properties": {"work of separation": {"bar": "missed, with an error in a change of 1.18 J/m², against a bar of 0.45 and 1.44 for predicting no change", "least_change_taken_as_resolved": "1.45 J/m²"}, "contact potential": {"bar": "missed, with an error in a change of 0.41 eV, against a bar of 0.30 and 0.82 for predicting no change", "least_change_taken_as_resolved": "0.45 eV"}}}, "warnings": ["Nothing tests how far the two crystals would react in time, or whether this interface could be grown. Other faces, endings or oxygen contents can give very different values."], "substrate": {"formula": "CoSi", "space_group": "P2_13", "lattice_lengths_A": [4.376, 4.376, 4.376], "face": "(100)", "cells_in_the_ending": 1, "outer_planes_before_relaxing": "CoSi, CoSi at 0.9 Å, CoSi at 2.2 Å", "on_the_relaxed_bare_face": "each element's outermost atom lies at a depth of 0.0 Å for Si and 0.0 Å for Co", "bare_work_function_eV": 4.6}, "film": {"formula": "SrHg", "space_group": "Pm-3m", "lattice_lengths_A": [3.949, 3.949, 3.949], "face": "(100)", "cells_in_the_ending": 1, "outer_planes_before_relaxing": "Sr, Hg at 2.0 Å", "on_the_relaxed_bare_face": "each element's outermost atom lies at a depth of 0.0 Å for Sr and 1.8 Å for Hg", "note": "The lattice lengths are the unstrained crystal's, and the bare levels the strained film's.", "bare_work_function_eV": 2.97}, "fit": "5 cells of SrHg(100) on 4 of CoSi(100), with [02-1] along [010], in 76.6 Å² and 126 atoms; the film is strained by −0.9% and −0.9% in the plane and +0.8% along its normal", "values": {"work_of_separation_J_per_m2": 1.89, "shortest_distance_across_A": 2.87, "contact_potential_eV": -1.63}, "standard_errors": {"work_of_separation_J_per_m2": 0.01, "contact_potential_eV": 0.45, "shortest_distance_across_A": 0.17}, "definitions": {"work_of_separation_J_per_m2": "The energy to part the interface into two relaxed slabs, with the film still strained.", "shortest_distance_across_A": "The shortest distance between an atom of the substrate and one of the film.", "contact_potential_eV": "The film's work function less the substrate's, on the bare faces that join.", "standard_errors": "Rough allowances for tied endings, a field in a slab, charge in r²SCAN's bands or a semimetal's gap on the k-mesh. They aren't statistical, and leave out the method's own error."}, "search": ["the learned potential PET-MAD, with D3's dispersion, relaxed 32 placings of 2 pairs of endings, and has a work of separation of 2.14 J/m² for this one", "CoSi ends, before relaxing and in one cell of its face, in CoSi, CoSi at 0.9 Å, CoSi at 2.2 Å", "SrHg ends, before relaxing and in one cell of its face, in Sr, Hg at 2.0 Å"], "other_endings": ["in the same DFT with SrHg ending in Hg, Sr at 2.0 Å, which ranks 0.02 J/m² behind: contact potential −0.73 eV and work of separation 1.88 J/m², with a bare work function of 3.87 eV for SrHg and Hg–Co nearest across (its joined cell's furthest atom, of Sr, moved 1.15 Å; less sure, for a slab that may have changed form)", "another pair of endings ties with the first, in this ranking or in the potential's alone, so its values could have come first"], "bonding": "shortest distance across 2.87 Å (Sr–Co, the film's atom first); contacts within 1.17 times their covalent radii and 0.7 Å of both atoms' shortest: Sr–Co 10.4 per nm² at 2.87–3.52 Å, Sr–Si 15.7 per nm² at 2.93–3.53 Å", "structure": {"cell_A": [[8.752, 0.0, 0.0], [0.0, 8.752, 0.0], [0.0, 0.0, 38.4]], "symbols": "Co Si Si Co Co Si Si Co Co Si Si Co Co Si Si Co Co Si Si Co Co Si Si Co Co Si Si Co Co Si Si Co Co Si Si Co Co Si Si Co Co Si Si Co Co Si Si Co Co Si Si Co Co Si Si Co Co Si Si Co Co Si Si Co Co Si Si Co Co Si Si Co Co Si Si Co Co Si Si Co Co Si Si Co Co Si Si Co Co Si Si Co Co Si Si Co Hg Sr Hg Sr Hg Sr Hg Sr Hg Sr Hg Sr Hg Sr Hg Sr Hg Sr Hg Sr Hg Sr Hg Sr Hg Sr Hg Sr Hg Sr", "substrate_atoms": 96, "positions_from_the_learned_potential_A": [[0.47, 1.76, 7.31], [2.67, 2.56, 7.25], [0.42, 3.94, 7.89], [2.64, 0.42, 8.12], [1.74, 2.65, 9.4], [3.97, 1.77, 9.39], [1.77, 0.41, 10.2], [3.92, 3.9, 10.28], [0.46, 1.72, 11.54], [2.6, 2.59, 11.58], [0.41, 3.97, 12.39], [2.64, 0.46, 12.44], [1.73, 2.64, 13.71], [3.97, 1.78, 13.76], [1.78, 0.4, 14.57], [3.92, 3.91, 14.62], [0.46, 1.7, 15.86], [2.6, 2.59, 15.94], [0.4, 3.96, 16.77], [2.65, 0.46, 16.75], [1.7, 2.6, 18.02], [3.92, 1.79, 18.26], [1.75, 0.29, 18.86], [3.87, 3.96, 18.87], [0.47, 6.13, 7.31], [2.67, 6.94, 7.25], [0.42, 8.32, 7.89], [2.64, 4.79, 8.12], [1.74, 7.03, 9.4], [3.97, 6.15, 9.39], [1.77, 4.78, 10.2], [3.92, 8.28, 10.28], [0.46, 6.1, 11.54], [2.6, 6.97, 11.58], [0.41, 8.34, 12.39], [2.64, 4.83, 12.44], [1.73, 7.02, 13.71], [3.97, 6.15, 13.76], [1.78, 4.78, 14.57], [3.92, 8.28, 14.62], [0.46, 6.08, 15.86], [2.6, 6.96, 15.94], [0.41, 8.32, 16.76], [2.62, 4.83, 16.75], [1.72, 6.95, 18.02], [3.98, 6.15, 18.16], [1.7, 4.71, 18.97], [3.94, 8.35, 18.87], [4.85, 1.76, 7.31], [7.05, 2.56, 7.25], [4.79, 3.94, 7.89], [7.02, 0.42, 8.12], [6.11, 2.65, 9.4], [8.34, 1.77, 9.39], [6.14, 0.41, 10.2], [8.29, 3.9, 10.28], [4.83, 1.72, 11.54], [6.97, 2.59, 11.58], [4.79, 3.97, 12.39], [7.02, 0.46, 12.44], [6.11, 2.64, 13.71], [8.34, 1.78, 13.76], [6.16, 0.41, 14.57], [8.29, 3.91, 14.62], [4.84, 1.71, 15.86], [6.99, 2.6, 15.95], [4.77, 3.97, 16.76], [7.04, 0.47, 16.76], [6.09, 2.65, 18.03], [8.32, 1.73, 18.33], [6.09, 0.45, 18.85], [8.25, 3.9, 18.88], [4.85, 6.13, 7.31], [7.05, 6.94, 7.25], [4.79, 8.32, 7.89], [7.02, 4.79, 8.12], [6.11, 7.03, 9.4], [8.34, 6.15, 9.39], [6.14, 4.78, 10.2], [8.29, 8.28, 10.28], [4.83, 6.1, 11.54], [6.97, 6.97, 11.58], [4.79, 8.34, 12.39], [7.02, 4.83, 12.44], [6.11, 7.02, 13.71], [8.34, 6.15, 13.76], [6.16, 4.78, 14.58], [8.29, 8.28, 14.62], [4.84, 6.1, 15.87], [6.99, 6.97, 15.96], [4.8, 8.34, 16.75], [7.01, 4.84, 16.78], [6.11, 7.01, 18.05], [8.32, 6.12, 18.26], [6.08, 4.82, 18.97], [8.3, 8.29, 18.92], [2.38, 4.07, 31.15], [3.26, 6.7, 29.25], [2.39, 4.08, 27.29], [3.27, 6.72, 25.33], [2.54, 4.18, 23.3], [3.22, 6.64, 21.12], [4.13, 0.57, 31.15], [5.01, 3.2, 29.25], [4.14, 0.58, 27.29], [5.01, 3.13, 25.31], [3.95, 0.5, 23.25], [5.23, 2.81, 21.16], [7.63, 2.32, 31.15], [8.51, 4.95, 29.25], [7.64, 2.33, 27.29], [8.53, 4.99, 25.25], [7.64, 2.32, 23.41], [8.44, 5.19, 21.41], [0.63, 7.57, 31.15], [1.51, 1.45, 29.25], [0.64, 7.58, 27.29], [1.51, 1.52, 25.32], [0.81, 7.79, 23.29], [1.38, 1.94, 21.2], [5.88, 5.82, 31.15], [6.76, 8.45, 29.25], [5.89, 5.83, 27.29], [6.75, 8.42, 25.3], [5.7, 5.62, 23.3], [6.76, 8.22, 21.55]], "relaxed_positions_A": [[0.47, 1.76, 7.31], [2.67, 2.56, 7.25], [0.42, 3.94, 7.89], [2.64, 0.42, 8.12], [1.74, 2.65, 9.4], [3.97, 1.77, 9.39], [1.77, 0.41, 10.2], [3.92, 3.9, 10.28], [0.46, 1.72, 11.54], [2.6, 2.59, 11.58], [0.41, 3.97, 12.39], [2.64, 0.46, 12.44], [1.73, 2.64, 13.71], [3.97, 1.78, 13.76], [1.78, 0.4, 14.57], [3.92, 3.92, 14.62], [0.46, 1.7, 15.89], [2.6, 2.59, 15.95], [0.39, 3.96, 16.78], [2.64, 0.45, 16.78], [1.7, 2.59, 18.04], [3.92, 1.78, 18.28], [1.72, 0.28, 18.89], [3.84, 3.96, 18.89], [0.47, 6.13, 7.31], [2.67, 6.94, 7.25], [0.42, 8.32, 7.89], [2.64, 4.79, 8.12], [1.74, 7.03, 9.4], [3.97, 6.15, 9.39], [1.77, 4.78, 10.2], [3.92, 8.28, 10.28], [0.46, 6.1, 11.54], [2.6, 6.97, 11.58], [0.41, 8.34, 12.39], [2.64, 4.83, 12.44], [1.73, 7.02, 13.71], [3.97, 6.15, 13.76], [1.78, 4.78, 14.57], [3.92, 8.29, 14.62], [0.46, 6.08, 15.9], [2.6, 6.96, 15.95], [0.41, 8.33, 16.78], [2.61, 4.83, 16.79], [1.72, 6.94, 18.05], [3.98, 6.14, 18.19], [1.68, 4.7, 18.99], [3.91, 8.34, 18.89], [4.85, 1.76, 7.31], [7.05, 2.56, 7.25], [4.79, 3.94, 7.89], [7.02, 0.42, 8.12], [6.11, 2.65, 9.4], [8.34, 1.77, 9.39], [6.14, 0.41, 10.2], [8.29, 3.9, 10.28], [4.83, 1.72, 11.54], [6.97, 2.59, 11.58], [4.79, 3.97, 12.39], [7.02, 0.46, 12.44], [6.11, 2.64, 13.71], [8.34, 1.78, 13.76], [6.16, 0.41, 14.57], [8.29, 3.92, 14.62], [4.84, 1.71, 15.89], [6.99, 2.59, 15.97], [4.76, 3.96, 16.78], [7.03, 0.46, 16.79], [6.08, 2.64, 18.06], [8.31, 1.71, 18.35], [6.06, 0.43, 18.87], [8.23, 3.88, 18.91], [4.85, 6.13, 7.31], [7.05, 6.94, 7.25], [4.79, 8.32, 7.89], [7.02, 4.79, 8.12], [6.11, 7.03, 9.4], [8.34, 6.15, 9.39], [6.14, 4.78, 10.2], [8.29, 8.28, 10.28], [4.83, 6.1, 11.54], [6.97, 6.97, 11.58], [4.79, 8.34, 12.39], [7.02, 4.83, 12.44], [6.11, 7.02, 13.71], [8.34, 6.15, 13.76], [6.16, 4.78, 14.58], [8.3, 8.29, 14.63], [4.84, 6.1, 15.9], [6.99, 6.96, 15.97], [4.79, 8.34, 16.76], [7.0, 4.83, 16.81], [6.11, 7.0, 18.08], [8.32, 6.1, 18.29], [6.06, 4.8, 18.97], [8.27, 8.28, 18.94], [2.38, 4.11, 31.29], [3.26, 6.74, 29.39], [2.38, 4.12, 27.43], [3.26, 6.75, 25.42], [2.48, 4.22, 23.41], [3.23, 6.68, 21.2], [4.13, 0.61, 31.29], [5.01, 3.24, 29.39], [4.13, 0.62, 27.43], [5.01, 3.18, 25.38], [3.99, 0.56, 23.34], [5.2, 2.89, 21.25], [7.63, 2.36, 31.29], [8.51, 4.99, 29.39], [7.63, 2.37, 27.43], [8.51, 5.04, 25.36], [7.66, 2.39, 23.47], [8.39, 5.25, 21.43], [0.63, 7.61, 31.29], [1.51, 1.49, 29.39], [0.63, 7.62, 27.43], [1.5, 1.55, 25.38], [0.79, 7.75, 23.42], [1.39, 2.03, 21.22], [5.88, 5.86, 31.29], [6.76, 8.49, 29.39], [5.88, 5.87, 27.43], [6.75, 8.48, 25.4], [5.74, 5.73, 23.41], [6.82, 8.35, 21.63]], "largest_force_eV_per_A": 0.028}, "run_times": ["structure search with the learned potential PET-MAD and D3 (126 atoms): 212 s on 16 vCPUs (AMD EPYC).", "r²SCAN+rVV10 relaxation of a slab in our DFT code, 3 runs (96 to 126 atoms): 201 to 641 s each on 16 vCPUs (Intel Xeon).", "r²SCAN+rVV10 single point of a slab in our DFT code, 3 runs (96 to 126 atoms): 83 to 306 s each on 16 vCPUs (AMD EPYC).", "r²SCAN+rVV10 relaxation of a slab in our DFT code, 2 runs (30 atoms): 43 to 128 s each on 16 vCPUs (AMD EPYC).", "r²SCAN+rVV10 single point of a slab in our DFT code, 2 runs (30 atoms): 53 to 99 s each on 16 vCPUs (AMD EPYC, Intel Xeon)."]}